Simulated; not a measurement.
{"formula": "Rb2AcNp2O7", "space_group": "P2_1", "property": "relaxed structure and formation energy", "method": {"name": "r²SCAN+U (U = 1 eV on Np)", "program": "dft", "known_error": "On 18 oxides and halides of Np and Pu in our tests, each left out of the fit of its elements' energies, it missed measured formation enthalpies by 0.04 eV per atom on average, but, partly against estimated enthalpies, it put some halides 0.05 to 0.27 too low."}, "notes": ["A learned potential took the relaxation's first steps, and DFT finished it. No distortion of lower symmetry was looked for, except any that an order of spins or orbitals brings, so the crystal may be unstable against one.", "The values with spin–orbit coupling rest on a further run, with no atom moved and the spins started along c. All the others leave it out.", "The hull is built from a list of measured and predicted phases of these elements, in the same method. Most of those were relaxed by a learned potential and then loosely by DFT, which in a few left the potential's cell as it was.", "The energies of the metals with a U, and of O₂, F₂ and Cl₂, each have a shift that is fitted to measured formation enthalpies.", "A label such as Rb1 counts that element's sites, in the structure's order.", "The formation energy is relative to bcc Rb, fcc Ac, Np's fitted energy and O₂'s fitted energy.", "Our list of phases has no other structure of this formula, so none was compared.", "The moments on neptunium are the spins alone, without the orbital moment, which opposes the spin and is usually as large or larger. The real moments on neptunium, and their order, may be quite different, or they may vanish.", "Actinium and neptunium have no stable isotopes, so this crystal is radioactive.", "The formation energy isn't corrected for spin–orbit coupling.", "In our tests on NpO₂ and PuO₂, the gap in r²SCAN+U was 0.9 to 1.4 eV too narrow (against the measured gaps in McCleskey et al., J. Appl. Phys. 113, 013515, 2013).", "With spin–orbit coupling a gap in r²SCAN+U is usually too narrow, so it needn't be nearer the real one than the gap without.", "r²SCAN+U can choose the wrong magnetic order, or give one to a crystal that really has none.", "With a U, an order of the f orbitals can distort a crystal far more than it really does."], "caution": "Some of these results are doubtful; see the notes after them.", "values": {"formation_energy_eV_per_atom": -3.093, "energy_above_hull_meV_per_atom": 11, "band_gap_eV": 1.59, "gap_is_direct": true, "least_direct_gap_eV": 1.59, "density_g_per_cm3": 7.45, "volume_Å3_per_atom": 18.29, "magnetic_order": "antiferromagnetic", "kind_of_order_is_decided_in_this_method": false, "net_moment_μB_per_formula_unit": 0.0, "band_gap_with_spin_orbit_eV": 1.36, "dimensions_of_bonding": 3, "is_polar": true, "nearest_neighbours_Å": {"Np–O": 1.95, "Ac–O": 2.58, "Rb–O": 2.78}, "neighbours": {"Rb1 and Rb2": "8 O at 2.78 to 3.61 Å [1 more O at 3.83 to 3.86 Å]", "Ac": "8 O at 2.58 to 2.78 Å [2 more O at 3.48 to 3.49 Å]", "Np1": "6 O at 1.95 to 2.28 Å [NpO₆ octahedron, uneven bonds, angles 81 to 101°]", "Np2": "6 O at 2.04 to 2.43 Å [NpO₆ octahedron, uneven bonds, angles 78 to 103°]", "O1 and O3": "2 Np at 2.18 to 2.26 Å (151 to 153° apart), 1 Ac at 2.64 to 2.65 Å and 1 Rb at 2.89 to 2.90 Å", "O2 and O7": "1 Np at 1.95 to 2.04 Å and 5 Rb at 2.78 to 3.26 Å", "O4": "2 Np at 2.11 and 2.43 Å (157° apart) and 2 Ac at 2.69 and 2.78 Å", "O5 and O6": "2 Np at 2.27 to 2.34 Å (145 to 146° apart), 2 Ac at 2.58 to 2.73 Å and 1 Rb at 3.53 to 3.57 Å"}, "shortest_distances_of_other_pairs_Å": {"Ac–Np": 3.58, "Rb–Np": 3.78, "Rb–Rb": 3.94}, "lowest_mixture_of_other_formulas": [{"formula": "Ac2Np2O7", "space_group": "Fd-3m", "share_of_atoms": 0.458, "formation_energy_eV_per_atom": -3.719, "structure_is_from": "Alexandria"}, {"formula": "Rb6NpO6", "space_group": "R-3", "share_of_atoms": 0.271, "formation_energy_eV_per_atom": -2.05, "structure_is_by_analogy": true}, {"formula": "Rb2NpO4", "space_group": "I4/mmm", "share_of_atoms": 0.146, "formation_energy_eV_per_atom": -2.655, "structure_is_from": "the Materials Project"}, {"formula": "NpO2", "space_group": "Fm-3m", "share_of_atoms": 0.125, "formation_energy_eV_per_atom": -3.662, "structure_is_from": "the Materials Project"}], "energy_above_that_mixture_meV_per_atom": 11}, "structure": {"cell": {"a": 6.138, "b": 6.159, "c": 12.004, "beta": 104.66}, "sites": [["Rb", "2a", 0.0462, 0, 0.1072], ["Rb", "2a", 0.4447, 0.0002, 0.8909], ["Ac", "2a", 0.2605, 0.0373, 0.5001], ["Np", "2a", 0.1479, 0.5013, 0.3142], ["Np", "2a", 0.3471, 0.5028, 0.6964], ["O", "2a", 0.031, 0.689, 0.6861], ["O", "2a", 0.096, 0.5124, 0.1469], ["O", "2a", 0.1534, 0.1887, 0.6852], ["O", "2a", 0.1693, 0.4797, 0.4918], ["O", "2a", 0.4001, 0.7765, 0.3643], ["O", "2a", 0.4567, 0.2823, 0.3637], ["O", "2a", 0.4719, 0.5099, 0.8704]], "relaxed_in": "r²SCAN+U (U = 1 eV on Np)", "before_relaxation": {"source": "a calculated one from the Alexandria database", "space_group": "I4/mmm", "cell": {"a": 4.38, "c": 23.061}, "sites": [["Rb", "4e", 0, 0, 0.1945], ["Ac", "2a", 0, 0, 0], ["Np", "4e", 0, 0, 0.4061], ["O", "2b", 0, 0, 0.5], ["O", "4e", 0, 0, 0.3186], ["O", "8g", 0, 0.5, 0.0763]]}}, "notes_on_the_results": {"notes": ["The crystal's relaxation began in space group I4/mmm with 12 atoms in the primitive cell, and didn't keep that symmetry.", "Through its 8 O, Ac shares faces with 2 Np, edges with 2 Ac and 4 Np, and corners with 2 Ac and 2 Np. Through its 6 O, each Np shares a face with 1 Ac, edges with 2 Ac, and corners with 1 Ac and 5 Np (Np–O–Np 145 to 157°). That count leaves out Rb.", "The magnetic order is undecided, since the lowest states are too close to rank with confidence.", "The gap depends on the order: in r²SCAN+U and on the same k-points, another state, with a net moment of 5.0 μB per formula unit, has a gap that is 0.09 eV narrower.", "Against the structure on which the magnetic orders were first compared, the lowest one's relaxation shifts atoms by up to 0.49 Å.", "Occupations of the f shells' natural orbitals, out of 1 for each spin, with U = 1 eV on Np: Np2, majority 0.99 × 3, 0.17, 0.12, 0.11, 0.01 and minority 0.12, 0.09 × 2, 0.04 × 2, 0.03, 0.00; Np1, majority 0.99 × 2, 0.41, 0.20, 0.19, 0.09 × 2 and minority 0.24, 0.15, 0.14, 0.08 × 2, 0.04, 0.00. These 5f orbitals are found without spin–orbit coupling, which would mix them, so the real states are combinations of them.", "The electrons with a U may settle in several states, and this is the lowest that a search found in this cell. The orbitals with a U have less symmetry than the starting structure, and the atoms were free to follow.", "The band gap is direct, at the zone-boundary point k = (0, 0, 0.5). The valence bands are as high at Γ, to within 0.01 eV. The conduction bands are as low at the zone-boundary point k = (0.5, 0, −0.5), to within 0.01 eV. Here k is in the reciprocal axes of the conventional cell."]}, "run_times": {"relaxation_and_ground_state": ["The learned potential PET-OMat, first guess at the structure, which DFT may not use (12 atoms): 9 s on 4 vCPUs (Intel Xeon).", "r²SCAN+U single point, 15 runs (12 atoms): from 29 s (49 k-points, spin-polarised) to 7.2 min (48 k-points, spin-polarised) on 4 vCPUs, summing to 29 min.", "r²SCAN+U single point, 30 runs (spin-polarised): from 27 s (12 atoms, 98 k-points, light settings) to 43 min (48 atoms, 18 k-points, light settings) on 16 vCPUs, summing to 2.1 h.", "r²SCAN+U single point, 2 runs (48 atoms, 48 k-points, spin-polarised): 27 to 37 min each on 32 vCPUs (Intel Xeon).", "r²SCAN+U search for the lowest filling of the orbitals, 2 runs (12 atoms, spin-polarised, light settings): 2.1 min (15 k-points) and 8.2 min (25 k-points) on 4 vCPUs (Intel Xeon).", "r²SCAN+U search for the lowest filling of the orbitals (48 atoms, 4 k-points, spin-polarised, light settings): 3.0 min on 16 vCPUs (Intel Xeon).", "r²SCAN+U relaxation, 5 runs (spin-polarised): from 2.8 min (12 atoms, 96 k-points, 6 steps) to 8.2 min (12 atoms, 100 k-points, 15 steps) on 16 vCPUs (Intel Xeon), summing to 24 min.", "r²SCAN+U relaxation (48 atoms, 24 k-points, spin-polarised, 22 steps): 46 min on 32 vCPUs (AMD EPYC).", "r²SCAN+U relaxation, with its SCF unconverged (48 atoms, 24 k-points, spin-polarised): 6.8 min on 16 vCPUs (AMD EPYC).", "r²SCAN+U single point with band energies, 3 runs (24 atoms, spin-polarised): from 5.5 min (18 k-points, bands at 12 k-points) to 11 min (96 k-points, bands at 108 k-points) on 16 vCPUs (Intel Xeon), summing to 22 min.", "r²SCAN+U+SOC single point with band energies (24 atoms, 18 k-points, bands at 12 k-points): 9.9 min on 16 vCPUs (Intel Xeon).", "r²SCAN+U+SOC single point with band energies (24 atoms, 18 k-points, with a search for the band edges over many further k-points): 23 min on 32 vCPUs (AMD EPYC).", "Together these used 125 vCPU-hours."]}}